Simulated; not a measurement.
{"material": "amorphous Ga₀.₈Si₀.₂O₁.₁₆N₀.₂₉ on GaAs", "family": "amorphous insulators on silicon, germanium and other cubic channels", "design": {"channel": "GaAs", "host": "Ga", "guest": "Si", "share": 0.2, "nitrogen": 0.2}, "what": "one periodic stack of amorphous Ga₀.₈Si₀.₂O₁.₁₆N₀.₂₉ and GaAs(001), with two interfaces", "formula": "Ga100As40N22O83Si13", "method": "A stack is periodic, with two abrupt interfaces on GaAs(001), and has no native oxide, interlayer, hydrogen or fixed charge. Both of the channel's faces end in Ga. The insulator has just enough extra anions to take the electrons of the faces' cut bonds. The insulator was melted and quenched between the faces by the learned potential PET-MAD, with every mass set to 25 u, under restraints that keep the channel whole, its back bonds free of anions, the anions apart and the film unpolarised. Then r²SCAN relaxed it for up to about eight steps at one k-point, with the channel's inner planes held, and lined up the two sides by the potentials at their atoms. The insulator's edges are medians over 6 cells of the glass alone, which PET-MAD quenched and r²SCAN relaxed. They are from PBE0 with 1/ε∞ of exact exchange, in one snapshot of PET-MAD's zero-point and 300 K vibrations. The channel's edges are HSE06's at r²SCAN's lattice, with the valence edge raised as spin–orbit coupling raises r²SCAN's. The code is our DFT code, but for the channel's lattice and spin–orbit shift and the glass's ε∞, which are VASP's.", "check_against_measurements": {"summary": "This method failed its check, against internal photoemission from one group on 12 channels and photoemission from seven groups on silicon. Between channels, a change in the insulator's conduction edge over the channel's valence edge was 0.68 eV off (root mean square), where 0.5 was allowed and predicting no change gives 0.70. A change of insulator was 0.69 eV off for electrons, against 0.64, and 0.87 for holes, against 0.92. Without silica, both were about twice as far off as predicting no change. Against internal photoemission, the conduction edges of insulators other than silica lay 0.5 eV too low on silicon, on average, and 0.5 eV too high on germanium. Barriers for holes were 0.7 eV too high on average, and Al₂O₃'s and HfO₂'s on silicon 0.9 to 2.3 eV too high. Nine of the alloy channels weren't compared, SiGe among them. The channel's gap, which the barrier for electrons subtracts, is unchecked, as are the density, the permittivity and the bonds.", "properties": {}}, "caveats": ["The potential feels no long-range field, and it sets where the ions near the interface end up, and so the interface's dipole. Melting eight pairs again in r²SCAN moved their mean barriers by up to 0.7 eV, and the standard errors leave that out.", "A stack has a gap if r²SCAN gives it over 0.3 eV at its one k-point. The others are averaged in, and the mean is unsound if they are the majority.", "By our own rule, a cell is partly crystallised if its cations' strongest Bragg peak is over half a perfect crystal's. Glassy ones have 0.15 to 0.4 of it, and some lie between.", "The hybrid's gaps of these glasses can miss those of real films by about 2 eV either way. Silica's is 9.9 eV against a measured 8.9 (Afanas'ev and Stesmans, 2000)."], "this_stack": {"electron_barrier_ev": 0.319, "hole_barrier_ev": 2.795, "r2scan_gap_at_one_k_point_ev": 1.375}, "mean_of_all_stacks": {"electron_barrier_ev": 0.278, "hole_barrier_ev": 2.839, "percent_with_a_gap": 100.0}, "partly_crystallised": false, "strongest_bragg_peak_of_the_cations": 0.257, "mean_atom_of_the_channel_faces": {"bonds_to_insulator_anions": 1.938, "bonds_to_insulator_cations": 0.375, "bonds_along_the_face": 0.0, "share_with_under_four_bonds": 0.125}, "largest_force_left_ev_angstrom": 0.1, "quench_ps": 14.1, "structure_from_learned_potential": {"lattice_angstrom": [[11.336, 0.0, 0.0], [0.0, 11.336, 0.0], [0.0, 0.0, 34.484]], "sites_fractional": [["Ga", 0.9938, 0.982, 0.4167], ["Ga", 0.2615, 0.3225, 0.4255], ["Ga", 0.9484, 0.4712, 0.4179], ["Ga", 0.2728, 0.7625, 0.4043], ["Ga", 0.5355, 0.0412, 0.4026], ["Ga", 0.7555, 0.233, 0.4012], ["Ga", 0.5021, 0.4842, 0.4159], ["Ga", 0.7895, 0.7742, 0.4137], ["As", 0.1199, 0.3891, 0.3768], ["As", 0.3691, 0.1464, 0.375], ["As", 0.1229, 0.8739, 0.3711], ["As", 0.3904, 0.6194, 0.3698], ["As", 0.6243, 0.3724, 0.3692], ["As", 0.8905, 0.1113, 0.3669], ["As", 0.6332, 0.8738, 0.3722], ["As", 0.8724, 0.6218, 0.3716], ["Ga", 0.0056, 0.2522, 0.3305], ["Ga", 0.255, 0.006, 0.3317], ["Ga", 0.0002, 0.7469, 0.3295], ["Ga", 0.2503, 0.5031, 0.3308], ["Ga", 0.4967, 0.2489, 0.3288], ["Ga", 0.7524, 0.9976, 0.3284], ["Ga", 0.505, 0.7541, 0.3293], ["Ga", 0.7473, 0.5012, 0.3289], ["As", 0.125, 0.125, 0.2877], ["As", 0.375, 0.375, 0.2877], ["As", 0.125, 0.625, 0.2877], ["As", 0.375, 0.875, 0.2877], ["As", 0.625, 0.125, 0.2877], ["As", 0.875, 0.375, 0.2877], ["As", 0.625, 0.625, 0.2877], ["As", 0.875, 0.875, 0.2877], ["Ga", 0.0, 0.0, 0.2466], ["Ga", 0.25, 0.25, 0.2466], ["Ga", 0.0, 0.5, 0.2466], ["Ga", 0.25, 0.75, 0.2466], ["Ga", 0.5, 0.0, 0.2466], ["Ga", 0.75, 0.25, 0.2466], ["Ga", 0.5, 0.5, 0.2466], ["Ga", 0.75, 0.75, 0.2466], ["As", 0.125, 0.375, 0.2055], ["As", 0.375, 0.125, 0.2055], ["As", 0.125, 0.875, 0.2055], ["As", 0.375, 0.625, 0.2055], ["As", 0.625, 0.375, 0.2055], ["As", 0.875, 0.125, 0.2055], ["As", 0.625, 0.875, 0.2055], ["As", 0.875, 0.625, 0.2055], ["Ga", 0.0, 0.25, 0.1644], ["Ga", 0.25, 0.0, 0.1644], ["Ga", 0.0, 0.75, 0.1644], ["Ga", 0.25, 0.5, 0.1644], ["Ga", 0.5, 0.25, 0.1644], ["Ga", 0.75, 0.0, 0.1644], ["Ga", 0.5, 0.75, 0.1644], ["Ga", 0.75, 0.5, 0.1644], ["As", 0.125, 0.125, 0.1233], ["As", 0.375, 0.375, 0.1233], ["As", 0.125, 0.625, 0.1233], ["As", 0.375, 0.875, 0.1233], ["As", 0.625, 0.125, 0.1233], ["As", 0.875, 0.375, 0.1233], ["As", 0.625, 0.625, 0.1233], ["As", 0.875, 0.875, 0.1233], ["Ga", 0.9983, 0.0017, 0.0827], ["Ga", 0.2556, 0.2446, 0.0829], ["Ga", 0.0042, 0.4976, 0.0823], ["Ga", 0.2512, 0.7449, 0.0807], ["Ga", 0.4993, 0.0053, 0.0832], ["Ga", 0.747, 0.2552, 0.0796], ["Ga", 0.5034, 0.5025, 0.0792], ["Ga", 0.7454, 0.7531, 0.0833], ["As", 0.1337, 0.3705, 0.0429], ["As", 0.3724, 0.1167, 0.0408], ["As", 0.124, 0.8763, 0.0424], ["As", 0.3756, 0.6232, 0.0359], ["As", 0.6286, 0.3841, 0.0331], ["As", 0.8768, 0.1261, 0.0399], ["As", 0.6216, 0.8805, 0.0428], ["As", 0.8801, 0.6362, 0.0443], ["Ga", 0.0359, 0.2207, 0.0035], ["Ga", 0.2402, 0.981, 0.9948], ["Ga", 0.9814, 0.7771, 0.0017], ["Ga", 0.2571, 0.4814, 0.9958], ["Ga", 0.4648, 0.2645, 0.9999], ["Ga", 0.7575, 0.9899, 0.0016], ["Ga", 0.4783, 0.7846, 0.001], ["Ga", 0.7949, 0.5048, 0.9988], ["O", 0.7684, 0.0494, 0.7809], ["O", 0.3472, 0.8928, 0.43], ["O", 0.6241, 0.4796, 0.5938], ["Ga", 0.8376, 0.7353, 0.6382], ["O", 0.4897, 0.3857, 0.5256], ["O", 0.1335, 0.5554, 0.973], ["O", 0.9941, 0.8382, 0.8061], ["O", 0.1638, 0.277, 0.7277], ["Ga", 0.6958, 0.3279, 0.8691], ["Ga", 0.9737, 0.6766, 0.5718], ["O", 0.3492, 0.1761, 0.6207], ["Si", 0.1482, 0.3895, 0.6951], ["O", 0.9475, 0.2097, 0.6863], ["O", 0.71, 0.3081, 0.4914], ["O", 0.2059, 0.9248, 0.8246], ["N", 0.2222, 0.9435, 0.6062], ["N", 0.6997, 0.2281, 0.7342], ["Ga", 0.4904, 0.3882, 0.5797], ["O", 0.7801, 0.6952, 0.4613], ["Ga", 0.6259, 0.4454, 0.5], ["Ga", 0.1821, 0.0327, 0.7872], ["Ga", 0.4005, 0.4591, 0.7627], ["Ga", 0.5035, 0.1857, 0.6448], ["O", 0.1627, 0.74, 0.7478], ["O", 0.3366, 0.7062, 0.5868], ["Ga", 0.6232, 0.6915, 0.486], ["O", 0.2154, 0.4574, 0.784], ["Ga", 0.2046, 0.7817, 0.6131], ["O", 0.8604, 0.8771, 0.9842], ["N", 0.0664, 0.5464, 0.8972], ["Ga", 0.6396, 0.4761, 0.7935], ["N", 0.3425, 0.4361, 0.6058], ["Ga", 0.2209, 0.6207, 0.7811], ["O", 0.936, 0.6881, 0.5218], ["O", 0.3642, 0.8881, 0.9788], ["Ga", 0.9626, 0.2376, 0.5655], ["O", 0.5327, 0.7607, 0.9515], ["O", 0.9579, 0.4499, 0.8134], ["O", 0.646, 0.137, 0.4299], ["Ga", 0.2516, 0.785, 0.7047], ["Ga", 0.4606, 0.3333, 0.9214], ["N", 0.2511, 0.241, 0.4716], ["O", 0.8851, 0.0368, 0.6363], ["O", 0.8718, 0.8362, 0.7409], ["O", 0.8431, 0.6436, 0.6846], ["O", 0.251, 0.0547, 0.5276], ["Si", 0.4014, 0.8063, 0.4631], ["Ga", 0.8101, 0.2855, 0.7729], ["Si", 0.6914, 0.0766, 0.7417], ["O", 0.7861, 0.0293, 0.708], ["O", 0.368, 0.3145, 0.8711], ["Ga", 0.2316, 0.2315, 0.8562], ["N", 0.4922, 0.138, 0.4993], ["Ga", 0.9888, 0.4389, 0.8662], ["O", 0.758, 0.5772, 0.8068], ["Si", 0.6385, 0.8698, 0.5586], ["N", 0.386, 0.4189, 0.4501], ["N", 0.0106, 0.7387, 0.9472], ["O", 0.7535, 0.8172, 0.9064], ["Si", 0.1097, 0.8252, 0.8346], ["O", 0.7681, 0.2508, 0.959], ["O", 0.4717, 0.5993, 0.6774], ["Ga", 0.4845, 0.6939, 0.7203], ["O", 0.1745, 0.1305, 0.9843], ["O", 0.4755, 0.6389, 0.5161], ["O", 0.3742, 0.6189, 0.7594], ["Si", 0.4413, 0.4414, 0.8583], ["O", 0.8525, 0.3651, 0.8853], ["O", 0.2063, 0.1558, 0.9037], ["Ga", 0.8682, 0.484, 0.6956], ["N", 0.0326, 0.2533, 0.9487], ["O", 0.2513, 0.5124, 0.5249], ["O", 0.5961, 0.5363, 0.4561], ["O", 0.9684, 0.6133, 0.7643], ["Ga", 0.0655, 0.086, 0.9278], ["O", 0.1482, 0.0875, 0.6751], ["Ga", 0.3033, 0.2162, 0.7566], ["Ga", 0.3887, 0.8245, 0.926], ["O", 0.5773, 0.2641, 0.6027], ["Si", 0.8513, 0.6114, 0.4932], ["Si", 0.7658, 0.9958, 0.661], ["O", 0.6022, 0.7412, 0.5806], ["O", 0.0655, 0.8356, 0.8796], ["O", 0.8738, 0.3155, 0.4279], ["Ga", 0.8907, 0.3374, 0.9374], ["Si", 0.4295, 0.9868, 0.72], ["Si", 0.6727, 0.167, 0.9375], ["Ga", 0.3548, 0.551, 0.4873], ["N", 0.899, 0.4942, 0.9583], ["O", 0.3821, 0.8591, 0.507], ["N", 0.3975, 0.8422, 0.7163], ["Ga", 0.716, 0.3578, 0.6162], ["O", 0.1774, 0.7407, 0.6631], ["Ga", 0.2631, 0.5622, 0.5736], ["O", 0.9294, 0.0172, 0.917], ["Ga", 0.8691, 0.344, 0.4815], ["Si", 0.1276, 0.8133, 0.9226], ["N", 0.108, 0.2007, 0.5913], ["N", 0.7462, 0.3828, 0.6715], ["Ga", 0.8912, 0.9552, 0.5893], ["Ga", 0.9067, 0.9685, 0.7719], ["O", 0.5616, 0.0184, 0.7374], ["Ga", 0.7504, 0.7683, 0.7106], ["Ga", 0.2078, 0.2584, 0.9475], ["Ga", 0.6949, 0.6082, 0.5711], ["O", 0.1711, 0.6903, 0.8293], ["O", 0.8552, 0.2966, 0.5979], ["O", 0.7105, 0.3341, 0.8139], ["O", 0.1227, 0.6451, 0.5893], ["Ga", 0.1782, 0.1053, 0.4806], ["O", 0.7702, 0.0635, 0.5055], ["O", 0.4226, 0.0536, 0.6764], ["N", 0.7259, 0.5667, 0.52], ["N", 0.7425, 0.8491, 0.6617], ["O", 0.7347, 0.944, 0.5815], ["O", 0.983, 0.0366, 0.554], ["O", 0.4899, 0.3298, 0.6735], ["O", 0.9535, 0.2403, 0.5128], ["Ga", 0.4415, 0.7608, 0.5513], ["O", 0.5366, 0.2158, 0.9513], ["O", 0.3511, 0.5444, 0.8687], ["N", 0.0536, 0.0155, 0.7539], ["O", 0.5341, 0.777, 0.451], ["O", 0.5023, 0.9283, 0.5631], ["O", 0.968, 0.2496, 0.7711], ["O", 0.1481, 0.9404, 0.9447], ["O", 0.4847, 0.4592, 0.8136], ["N", 0.2535, 0.7392, 0.9152], ["Ga", 0.8847, 0.8673, 0.9287], ["Ga", 0.6073, 0.3621, 0.7098], ["Ga", 0.0483, 0.1762, 0.6448], ["O", 0.5728, 0.4773, 0.745], ["Ga", 0.393, 0.4719, 0.6618], ["O", 0.1415, 0.3254, 0.6525], ["O", 0.4823, 0.9249, 0.8993], ["Ga", 0.2422, 0.2976, 0.6102], ["O", 0.3097, 0.6908, 0.4579], ["Si", 0.0231, 0.5782, 0.9436], ["Si", 0.8758, 0.5315, 0.7852], ["N", 0.5617, 0.4182, 0.8877], ["N", 0.0443, 0.0328, 0.4657], ["O", 0.6284, 0.7268, 0.7391], ["O", 0.6613, 0.829, 0.5154], ["O", 0.8362, 0.6192, 0.5993], ["O", 0.9532, 0.8113, 0.6042], ["N", 0.2142, 0.193, 0.8027], ["Ga", 0.6511, 0.1472, 0.4859], ["Ga", 0.7853, 0.2225, 0.6841], ["O", 0.4261, 0.307, 0.7503], ["O", 0.8246, 0.4438, 0.7498], ["O", 0.3273, 0.0534, 0.7475], ["N", 0.3426, 0.3518, 0.9644], ["O", 0.8666, 0.8994, 0.4304], ["Ga", 0.1538, 0.0448, 0.5707], ["Ga", 0.4051, 0.2772, 0.4885], ["Ga", 0.4168, 0.0159, 0.5242], ["Ga", 0.0048, 0.7624, 0.7565], ["Ga", 0.6184, 0.8793, 0.9211], ["Ga", 0.096, 0.3357, 0.796], ["O", 0.2695, 0.4627, 0.6973], ["O", 0.1, 0.3276, 0.8514], ["O", 0.6766, 0.1807, 0.8914], ["O", 0.0266, 0.4575, 0.7015], ["Ga", 0.2776, 0.0427, 0.6458], ["O", 0.678, 0.0297, 0.9546], ["Ga", 0.9239, 0.0674, 0.4994], ["N", 0.923, 0.4975, 0.4717], ["Ga", 0.2135, 0.6137, 0.8813], ["Ga", 0.0428, 0.1572, 0.7274], ["O", 0.6729, 0.1145, 0.6551]]}, "structure_after_r2scan": {"lattice_angstrom": [[11.336, 0.0, 0.0], [0.0, 11.336, 0.0], [0.0, 0.0, 34.484]], "sites_fractional": [["Ga", 0.9835, 0.9823, 0.4153], ["Ga", 0.2532, 0.3196, 0.4232], ["Ga", 0.938, 0.4676, 0.4178], ["Ga", 0.2637, 0.7603, 0.4021], ["Ga", 0.5247, 0.0379, 0.4029], ["Ga", 0.747, 0.2304, 0.4006], ["Ga", 0.4932, 0.4836, 0.4146], ["Ga", 0.7791, 0.772, 0.4132], ["As", 0.1119, 0.3895, 0.376], ["As", 0.3627, 0.1454, 0.3742], ["As", 0.1156, 0.8741, 0.3703], ["As", 0.3851, 0.6185, 0.3688], ["As", 0.6189, 0.3721, 0.3689], ["As", 0.8838, 0.1112, 0.366], ["As", 0.6259, 0.8728, 0.3722], ["As", 0.8672, 0.6204, 0.3716], ["Ga", 0.003, 0.251, 0.3303], ["Ga", 0.252, 0.0035, 0.3314], ["Ga", 0.9965, 0.7441, 0.3294], ["Ga", 0.2465, 0.4999, 0.3304], ["Ga", 0.4942, 0.2463, 0.3286], ["Ga", 0.7477, 0.9942, 0.3283], ["Ga", 0.5026, 0.7521, 0.3289], ["Ga", 0.7453, 0.4989, 0.3289], ["As", 0.125, 0.125, 0.2877], ["As", 0.375, 0.375, 0.2877], ["As", 0.125, 0.625, 0.2877], ["As", 0.375, 0.875, 0.2877], ["As", 0.625, 0.125, 0.2877], ["As", 0.875, 0.375, 0.2877], ["As", 0.625, 0.625, 0.2877], ["As", 0.875, 0.875, 0.2877], ["Ga", 0.0, 0.0, 0.2466], ["Ga", 0.25, 0.25, 0.2466], ["Ga", 0.0, 0.5, 0.2466], ["Ga", 0.25, 0.75, 0.2466], ["Ga", 0.5, 0.0, 0.2466], ["Ga", 0.75, 0.25, 0.2466], ["Ga", 0.5, 0.5, 0.2466], ["Ga", 0.75, 0.75, 0.2466], ["As", 0.125, 0.375, 0.2055], ["As", 0.375, 0.125, 0.2055], ["As", 0.125, 0.875, 0.2055], ["As", 0.375, 0.625, 0.2055], ["As", 0.625, 0.375, 0.2055], ["As", 0.875, 0.125, 0.2055], ["As", 0.625, 0.875, 0.2055], ["As", 0.875, 0.625, 0.2055], ["Ga", 0.0, 0.25, 0.1644], ["Ga", 0.25, 0.0, 0.1644], ["Ga", 0.0, 0.75, 0.1644], ["Ga", 0.25, 0.5, 0.1644], ["Ga", 0.5, 0.25, 0.1644], ["Ga", 0.75, 0.0, 0.1644], ["Ga", 0.5, 0.75, 0.1644], ["Ga", 0.75, 0.5, 0.1644], ["As", 0.125, 0.125, 0.1233], ["As", 0.375, 0.375, 0.1233], ["As", 0.125, 0.625, 0.1233], ["As", 0.375, 0.875, 0.1233], ["As", 0.625, 0.125, 0.1233], ["As", 0.875, 0.375, 0.1233], ["As", 0.625, 0.625, 0.1233], ["As", 0.875, 0.875, 0.1233], ["Ga", 0.9975, 0.0013, 0.0827], ["Ga", 0.2546, 0.2446, 0.0828], ["Ga", 0.0035, 0.4979, 0.0823], ["Ga", 0.2508, 0.7442, 0.0807], ["Ga", 0.4995, 0.0042, 0.0831], ["Ga", 0.7462, 0.2546, 0.0797], ["Ga", 0.5028, 0.5017, 0.0792], ["Ga", 0.7453, 0.7528, 0.0833], ["As", 0.1293, 0.3675, 0.0422], ["As", 0.3691, 0.1131, 0.0407], ["As", 0.1202, 0.8728, 0.0422], ["As", 0.3715, 0.6193, 0.0356], ["As", 0.6254, 0.3813, 0.0325], ["As", 0.8728, 0.123, 0.0395], ["As", 0.6182, 0.8765, 0.0422], ["As", 0.8787, 0.6342, 0.0438], ["Ga", 0.0314, 0.2165, 0.0032], ["Ga", 0.2362, 0.9776, 0.9949], ["Ga", 0.9773, 0.775, 0.0011], ["Ga", 0.2515, 0.4769, 0.9951], ["Ga", 0.4597, 0.26, 0.9998], ["Ga", 0.7525, 0.9869, 0.0011], ["Ga", 0.4732, 0.7803, 0.0006], ["Ga", 0.7905, 0.5015, 0.999], ["O", 0.7491, 0.0401, 0.7802], ["O", 0.3381, 0.8897, 0.4277], ["O", 0.6008, 0.4762, 0.5931], ["Ga", 0.822, 0.7287, 0.6378], ["O", 0.4766, 0.3782, 0.5244], ["O", 0.1304, 0.5498, 0.9705], ["O", 0.9779, 0.8324, 0.8058], ["O", 0.1427, 0.27, 0.7254], ["Ga", 0.6853, 0.3234, 0.8692], ["Ga", 0.9552, 0.6683, 0.5717], ["O", 0.3277, 0.1692, 0.6181], ["Si", 0.1238, 0.3806, 0.6925], ["O", 0.927, 0.2003, 0.6854], ["O", 0.6966, 0.3035, 0.489], ["O", 0.19, 0.9202, 0.8222], ["N", 0.2075, 0.9337, 0.6025], ["N", 0.6811, 0.2212, 0.7337], ["Ga", 0.4697, 0.3821, 0.5783], ["O", 0.7681, 0.6919, 0.4606], ["Ga", 0.6126, 0.4403, 0.499], ["Ga", 0.1632, 0.0286, 0.7854], ["Ga", 0.3856, 0.4556, 0.7639], ["Ga", 0.4795, 0.1808, 0.6431], ["O", 0.1433, 0.7363, 0.7462], ["O", 0.3183, 0.6985, 0.5841], ["Ga", 0.6097, 0.6869, 0.4847], ["O", 0.198, 0.4514, 0.7831], ["Ga", 0.1871, 0.7732, 0.6109], ["O", 0.8578, 0.8765, 0.9834], ["N", 0.0557, 0.5429, 0.8958], ["Ga", 0.6258, 0.4742, 0.7932], ["N", 0.3204, 0.427, 0.6037], ["Ga", 0.2001, 0.6146, 0.7791], ["O", 0.9186, 0.685, 0.5219], ["O", 0.3575, 0.8821, 0.978], ["Ga", 0.9439, 0.2443, 0.5656], ["O", 0.5259, 0.7534, 0.9509], ["O", 0.9409, 0.4401, 0.8134], ["O", 0.6377, 0.133, 0.4285], ["Ga", 0.23, 0.7824, 0.7031], ["Ga", 0.4529, 0.3284, 0.9215], ["N", 0.2399, 0.2391, 0.4694], ["O", 0.875, 0.0313, 0.6343], ["O", 0.8517, 0.8263, 0.7417], ["O", 0.8232, 0.6376, 0.6843], ["O", 0.2376, 0.0548, 0.5264], ["Si", 0.3889, 0.8024, 0.4613], ["Ga", 0.7902, 0.2811, 0.7724], ["Si", 0.6741, 0.0691, 0.741], ["O", 0.7708, 0.0225, 0.7075], ["O", 0.3561, 0.3087, 0.8693], ["Ga", 0.2197, 0.2261, 0.8549], ["N", 0.4786, 0.1312, 0.4958], ["Ga", 0.9767, 0.4332, 0.8663], ["O", 0.7452, 0.575, 0.8054], ["Si", 0.6217, 0.8643, 0.5578], ["N", 0.3768, 0.4154, 0.448], ["N", 0.004, 0.7339, 0.9465], ["O", 0.7474, 0.8113, 0.9056], ["Si", 0.0961, 0.8198, 0.8336], ["O", 0.7613, 0.2444, 0.9583], ["O", 0.4497, 0.5907, 0.6761], ["Ga", 0.4627, 0.6891, 0.7181], ["O", 0.1703, 0.1266, 0.9843], ["O", 0.4594, 0.6343, 0.5142], ["O", 0.3531, 0.613, 0.7573], ["Si", 0.4279, 0.4352, 0.8579], ["O", 0.8411, 0.3604, 0.8855], ["O", 0.1972, 0.1505, 0.9024], ["Ga", 0.8443, 0.4775, 0.6947], ["N", 0.0261, 0.2467, 0.9479], ["O", 0.2371, 0.5057, 0.5224], ["O", 0.5863, 0.5326, 0.4552], ["O", 0.9611, 0.6033, 0.7654], ["Ga", 0.0564, 0.0811, 0.9269], ["O", 0.132, 0.0728, 0.6724], ["Ga", 0.2836, 0.2127, 0.7539], ["Ga", 0.3818, 0.8179, 0.9257], ["O", 0.5569, 0.2588, 0.6022], ["Si", 0.8364, 0.6073, 0.4929], ["Si", 0.7545, 0.9919, 0.6601], ["O", 0.5834, 0.736, 0.5794], ["O", 0.0569, 0.8297, 0.8788], ["O", 0.867, 0.3115, 0.427], ["Ga", 0.8841, 0.3318, 0.9376], ["Si", 0.4112, 0.9819, 0.7177], ["Si", 0.6655, 0.161, 0.9369], ["Ga", 0.3405, 0.5469, 0.485], ["N", 0.8933, 0.4891, 0.9579], ["O", 0.3669, 0.8554, 0.505], ["N", 0.3776, 0.8378, 0.7133], ["Ga", 0.6927, 0.3558, 0.6162], ["O", 0.1603, 0.735, 0.661], ["Ga", 0.2451, 0.5541, 0.5715], ["O", 0.9223, 0.0107, 0.9143], ["Ga", 0.8572, 0.339, 0.4808], ["Si", 0.1202, 0.8094, 0.922], ["N", 0.0832, 0.1881, 0.5901], ["N", 0.7232, 0.3769, 0.6712], ["Ga", 0.8776, 0.9447, 0.5874], ["Ga", 0.8883, 0.9601, 0.7721], ["O", 0.5442, 0.0127, 0.7347], ["Ga", 0.7314, 0.7643, 0.7095], ["Ga", 0.2019, 0.251, 0.9471], ["Ga", 0.6759, 0.6024, 0.5704], ["O", 0.1572, 0.686, 0.8276], ["O", 0.8319, 0.3067, 0.5946], ["O", 0.6953, 0.3314, 0.8137], ["O", 0.105, 0.6343, 0.5877], ["Ga", 0.1653, 0.1054, 0.4795], ["O", 0.7573, 0.0576, 0.5042], ["O", 0.4062, 0.0476, 0.6736], ["N", 0.7102, 0.5626, 0.5193], ["N", 0.7305, 0.8455, 0.6607], ["O", 0.7208, 0.9358, 0.5803], ["O", 0.9725, 0.0103, 0.5502], ["O", 0.4677, 0.3227, 0.6723], ["O", 0.9377, 0.2348, 0.5133], ["Ga", 0.4247, 0.7558, 0.5495], ["O", 0.5306, 0.2111, 0.951], ["O", 0.3373, 0.5381, 0.8674], ["N", 0.0327, 0.0113, 0.753], ["O", 0.5215, 0.7722, 0.4495], ["O", 0.4866, 0.9241, 0.5614], ["O", 0.9484, 0.245, 0.7708], ["O", 0.1399, 0.9365, 0.944], ["O", 0.4709, 0.4556, 0.8131], ["N", 0.2457, 0.7361, 0.9135], ["Ga", 0.8781, 0.8622, 0.9282], ["Ga", 0.582, 0.3531, 0.71], ["Ga", 0.0254, 0.1555, 0.6438], ["O", 0.5571, 0.4718, 0.7449], ["Ga", 0.3693, 0.4646, 0.6599], ["O", 0.1158, 0.313, 0.6507], ["O", 0.4761, 0.9161, 0.8982], ["Ga", 0.2176, 0.2885, 0.6091], ["O", 0.297, 0.6872, 0.4555], ["Si", 0.0163, 0.5731, 0.9429], ["Si", 0.8627, 0.5242, 0.7849], ["N", 0.5494, 0.4115, 0.8866], ["N", 0.0319, 0.0337, 0.4642], ["O", 0.6071, 0.721, 0.7366], ["O", 0.6453, 0.8233, 0.5145], ["O", 0.8167, 0.613, 0.599], ["O", 0.9386, 0.8021, 0.6043], ["N", 0.1973, 0.1891, 0.8007], ["Ga", 0.639, 0.1425, 0.4847], ["Ga", 0.7651, 0.2184, 0.6835], ["O", 0.4059, 0.3056, 0.7479], ["O", 0.8089, 0.439, 0.7493], ["O", 0.3094, 0.0504, 0.7446], ["N", 0.3365, 0.3454, 0.9636], ["O", 0.8577, 0.8974, 0.4288], ["Ga", 0.134, 0.0345, 0.5678], ["Ga", 0.3934, 0.2736, 0.4867], ["Ga", 0.402, 0.012, 0.5224], ["Ga", 0.9859, 0.7542, 0.7565], ["Ga", 0.6115, 0.871, 0.9203], ["Ga", 0.0794, 0.3297, 0.7961], ["O", 0.2429, 0.4564, 0.6934], ["O", 0.0865, 0.3206, 0.851], ["O", 0.6676, 0.1754, 0.8907], ["O", 0.0021, 0.4483, 0.699], ["Ga", 0.2602, 0.0327, 0.6427], ["O", 0.6715, 0.024, 0.9537], ["Ga", 0.9114, 0.058, 0.4988], ["N", 0.9088, 0.4935, 0.4715], ["Ga", 0.2022, 0.6107, 0.8804], ["Ga", 0.0178, 0.1553, 0.7282], ["O", 0.6635, 0.1096, 0.6536]]}, "definitions": "The barrier for holes is the channel's valence edge less the insulator's, and that for electrons is the insulator's conduction edge less the channel's. By our own rule, the glass's valence edge passes over one filled level for every 20 anions, which in oxides usually puts it 0.2 to 0.7 eV under the highest, and with nitrogen can put it further. Its conduction edge passes over up to as many empty levels that are spread over fewer than ten atoms.", "run_times": ["r²SCAN and HSE06 on the channel's crystal in our DFT code (8 atoms): 46 s on 16 vCPUs (Intel Xeon).", "melt, quench and vibrations of the glass with PET-MAD, 6 runs (125 atoms): 1,916 to 2,799 s each on 4 vCPUs (AMD EPYC).", "r²SCAN relaxation of the glass in our DFT code, 6 runs (125 atoms): 270 to 774 s each on 16 vCPUs (AMD EPYC, Intel Xeon).", "levels of the glass in our DFT code, once with HSE06 and twice with dielectric-dependent PBE0, 6 runs (125 atoms): 382 to 780 s each on 16 vCPUs (AMD EPYC).", "melt and quench of the insulator on the channel with PET-MAD, 10 runs (258 atoms): 721 to 1,705 s each on 16 vCPUs (AMD EPYC, Intel Xeon).", "r²SCAN relaxation of the stack in our DFT code, 10 runs (258 atoms): 354 to 701 s each on 16 vCPUs (AMD EPYC, Intel Xeon)."]}